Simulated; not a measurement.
{"formula": "Ru4InSb12", "space_group": "Im-3", "property": "plasma frequency and Fermi velocity", "method": {"name": "r²SCAN", "program": "The DFT code and BoltzTraP2 26.3.1", "known_error": "In our tests on 28 metals, its plasma frequencies missed the measured ones by 13% in the median and were mostly too high, most of all in the magnets Fe and FeSn, at 1.7 and 2.6 times the measured."}, "notes": ["BoltzTraP2 interpolated the bands from 213 irreducible k-points. The sums over the Fermi surface are at 300 K, without spin–orbit coupling. The plasma frequency is Drude's, unscreened. All electrons are taken to have one mean free path λ, which isn't calculated. Correlations that make electrons heavier are left out."], "structure": {"cell": {"a": 9.362}, "sites": [["Ru", "8c", 0.25, 0.25, 0.25], ["In", "2a", 0, 0, 0], ["Sb", "24g", 0, 0.1573, 0.3408]], "relaxed_in": "r²SCAN", "starting_structure": "a calculated one from the Alexandria database"}, "values": {"plasma_frequency_eV": 2.01, "rms_fermi_velocity_1e5_m_per_s": 1.96, "resistivity_times_mean_free_path_1e-16_ohm_m2": 27.4}, "ground_state": {"method": "r²SCAN", "program": "dft", "energy_above_hull_meV_per_atom": 71, "magnetic_order": "none"}, "notes_on_the_results": {"notes": ["On their own k-mesh, these sums have 0.97 states per eV and atom at the Fermi level."]}, "run_times": {"this_property": ["r²SCAN single point with band energies, 7 runs (17 atoms, 5×5×5 k-mesh): from 15 s (bands at 35 k-points) to 80 s (bands at 320 k-points) on 16 vCPUs (Intel Xeon), summing to 4.9 min.", "BoltzTraP2, band interpolation and Boltzmann transport, 4 runs (17 atoms): from 2 s (8 bands, 18 irreducible k-points) to 4 s (9 bands, 213 irreducible k-points) on 4 vCPUs (Intel Xeon), summing to 13 s.", "Together these used 79 vCPU-minutes."]}}